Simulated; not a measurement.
{"formula": "URu2Si2", "space_group": "I4/mmm", "property": "the optical frequencies, with the atoms that move in each", "method": {"name": "lattice dynamics at Γ, starting from the crystal as relaxed in r²SCAN+D3", "program": "our DFT code", "run_in": "r²SCAN+D3", "as_run": ["Our DFT code calculated the vibrations at Γ from displacements in r²SCAN+D3, for the relaxed crystal, in its magnetic order."], "in_general": "The harmonic frequencies at the zone centre of the primitive cell are calculated in the ground state's own method and magnetic order, for a metal or an insulator. They leave out the longitudinal shift, anharmonicity and the rest of the zone, so they can't show that a crystal is stable. Against 15 or more crystals' measurements, r²SCAN's and HSE06's highest frequency was typically 2 or 3% off, more if soft. Our DFT code gives the force constants, or VASP the forces on displaced atoms, from which our own scripts take them. The scripts impose the crystal's symmetry and the acoustic sum rule, and find the modes."}, "notes": ["Our DFT code calculated the vibrations at Γ from displacements in r²SCAN+D3, for the relaxed crystal, in its magnetic order."], "values": {"lowest_optical_vibration_at_Γ_in_cm⁻¹": 114, "highest_vibration_at_Γ_without_the_longitudinal_shift_in_cm⁻¹": 432}, "structure": {"cell": {"a": 4.146, "c": 9.499}, "sites": [["U", "2a", 0, 0, 0], ["Ru", "4d", 0, 0.5, 0.25], ["Si", "4e", 0, 0, 0.371]], "relaxed_in": "r²SCAN+D3", "starting_structure": "a measured one from the Crystallography Open Database"}, "notes_on_the_results": {"notes": ["Optical vibrations at Γ in cm⁻¹, each with the element that has the largest share of its kinetic energy: 114 (52% U), 120 (×2, 52% U), 159 (100% Ru), 218 (×2, 77% Ru), 345 (81% Si), 381 (×2, 83% Si), 397 (×2, 77% Si), 432 (100% Si).", "Each element's frequency in cm⁻¹, if one of its atoms moved in every primitive cell, all in step, with the other atoms held, as a root mean square over sites and directions: U 88, Ru 207 and Si 364. The root mean square of all the frequencies at Γ, with the three acoustic ones as zero, is 268 cm⁻¹."]}, "run_times": {"this_calculation": ["Our DFT code, r²SCAN+D3 finite-difference Γ-point phonons with their ground state (5 atoms, 1,152 k-points, spin-polarised): 2.5 min on 16 vCPUs (Intel Xeon)."]}}